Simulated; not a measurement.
{"formula": "AgHfGe2O7", "space_group": "C2", "property": "band gap and magnetic moments under pressure", "method": {"name": "r²SCAN, from cells of slightly less and more volume with the shape and atoms relaxed, at 0 K", "program": "dft", "known_error": "In our tests of r²SCAN on nine mostly stiff crystals without moments, the gap's dE/d ln V was on average 1.0 eV from the measured one and its dE/dP 7 meV per GPa, though a soft crystal's error per GPa can be many times that, and those tests say nothing of a magnet's slopes."}, "notes": ["The slopes leave out spin–orbit coupling, which can change them.", "The remaining notes are on the crystal's structure and ground state.", "r²SCAN can choose the wrong magnetic order, or give one to a crystal that really has none."], "caution": "Some of these results are doubtful; see the notes after them.", "values": {"gap_slope_with_pressure_meV_per_GPa": 8.1, "gap_slope_with_log_volume_eV": -1.14, "least_direct_gap_slope_with_log_volume_eV": -1.61, "log_moment_slope_with_log_volume": -0.06, "hydrostatic_bulk_modulus_GPa": 142}, "structure": {"cell": {"a": 6.938, "b": 8.704, "c": 4.951, "beta": 103.75}, "sites": [["Ag", "2a", 0, 0, 0], ["Hf", "2a", 0, 0.6175, 0], ["Ge", "4c", 0.2094, 0.2885, 0.4142], ["O", "2b", 0, 0.2089, 0.5], ["O", "4c", 0.107, 0.8026, 0.2749], ["O", "4c", 0.164, 0.4654, 0.2548], ["O", "4c", 0.2449, 0.6479, 0.8193]], "relaxed_in": "r²SCAN", "starting_structure": "a calculated one from the Open Quantum Materials Database"}, "ground_state": {"method": "r²SCAN", "program": "dft", "energy_above_hull_meV_per_atom": 65, "band_gap_eV": 0.73, "band_gap_with_spin_orbit_eV": 0.7, "magnetic_order": "antiferromagnetic"}, "notes_on_the_results": {"notes": ["With 2% less and more volume (steps of 0.02 in ln V), and the shape and atoms relaxed, in the same magnetic order, the pressure changes by +2.96 and −2.71 GPa, which is a bulk modulus of 142 GPa. Each 1% of volume changes a by 0.38%, b by 0.33% and c by 0.34%, and the angles too.", "The r²SCAN gap changes by +21 meV when squeezed and by −24 meV when stretched, so dE/d ln V is −1.14 eV and dE/dP is 8.1 meV per GPa.", "The least direct gap changes by +31 meV when squeezed and by −33 meV when stretched, so its dE/d ln V is −1.61 eV and its dE/dP is 11.4 meV per GPa.", "The integral of the spin density's size, which is 0.09 μB per atom, changes by +0.10% when squeezed and by −0.13% when stretched, so d ln m/d ln V is −0.06.", "Its elastic constants didn't settle whether the structure is mechanically stable, and these results are for it with its symmetry kept.", "The remaining notes are on the crystal's structure and ground state.", "Without a U, the gap in r²SCAN of a compound with moments on an open d shell can be several times too narrow."]}, "run_times": {"this_property": ["r²SCAN relaxation in a fixed cell, 7 runs (22 atoms, 144 k-points, spin-polarised): from 46 s (2 steps) to 82 s (6 steps) on 16 vCPUs (AMD EPYC), summing to 7.7 min.", "r²SCAN single point with band energies, 3 runs (22 atoms, 144 k-points, bands at 49 k-points, spin-polarised): 39 to 46 s each on 16 vCPUs (AMD EPYC), summing to 2.1 min.", "Together these used 2.6 vCPU-hours."]}}